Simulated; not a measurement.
{"subject": "A step of wet etching: the Zn–O bond of Zn(OH)(H₂O)₂–OGa(OH)₂(H₂O), attacked in water by HF, with 3 further water molecules", "context": "The cluster is a free molecule that stands for one site of an oxide of In, Ga, Zn or Sn, such as IGZO or ITO, with no lattice to hold it. A metal starts with at most four neighbours here, fewer than it has in many solids, and so may react far more easily than its film. Its levels include its uptake of water, which is taken to be fast, so they aren't like for like with a nonmetal's. It can take up only the case's own few waters, which it shares with any second metal, so it may still have too few. The etchant is met in dilute HF. Clusters and etchants are crossed systematically, so this needn't be a workable etch, and one step's rate isn't a film's etch rate.", "cluster_smiles": "[OH][Ga]([OH])(<-[OH2])[O:2][Zn:1]([OH])(<-[OH2])<-[OH2]", "etchant_smiles": "[FH:3]", "numbered_atoms": "1 is the centre, 2 leaves it, and 3 or an atom like it attacks. Protons on N, O, S and halogens are free to move, so the names are of the starting forms.", "total_charge": 0, "method": {"search": "A learned potential (OrbMol-v2), with a correction for the solvent that we fitted to DFT, searched at random for the complexes, intermediates and saddles, with protons passing directly or by way of the other molecules. It kept only paths on which the named etchant breaks the named bond, though a water may bind the centre too, and which leave the cluster's other bonds whole. So an attack by another of the molecules, on another bond or on a capping group may be faster. It also left out structures with a further bridge to a metal, which can be much lower. Most of that search ran on a quicker network that we taught to copy the potential, which then refined the lowest. A second search tried more of the waters on each metal, and other ways of sharing them and their protons, at the minima and saddles of the likelier paths, and a third did so again at those that then seemed to decide the barrier. DFT converged those that seemed clearly lower, and ωB97M-V chose among them. B3LYP-D4 binds each of a metal's ligands about 10 kJ/mol more weakly than ωB97M-V. That, and its liking for H₃O⁺, were then allowed for in choosing those forms, the paths and the side wells. All structures are closed shells, so no path by way of radicals, or of the solid's own electrons and holes, was searched.", "structures_and_vibrations": "B3LYP-D4 in PySCF, in a C-PCM continuum of water with SMD's radii (but at least 2 Å for metals), then converged the lowest candidates, followed each saddle downhill to both its ends by relaxations in short steps, and gave the vibrations, by differences of its forces. Its basis is def2-SVP on H to F, and def2-TZVP on heavier atoms without the main groups' f functions, with diffuse functions on N, chalcogens and halogens. Every structure, vibration and energy here is from DFT or beyond. ", "energies": "Final energies are single points by PySCF, in the def2-TZVPD basis with density fitting, in SMD's continuum of water at 25 °C, with SMD18's radii for Br and I and at least 2 Å for each metal. Elements past Kr have def2's scalar-relativistic core potentials, and there is no other relativity, no spin–orbit coupling and no counterpoise correction. The second continuum is C-PCM, with 1.2 times the van der Waals radii (1.32 Å for H, and at least 2.4 Å for metals) and no surface tensions. The values in a vacuum are on the same structures. There most ions with two or more negative charges don't bind their last electrons, which only the basis holds in. CCSD(T) is a composite estimate of its basis limit in a vacuum, with ωB97M-V's solvation energy added: Hartree–Fock in quadruple zeta, MP2's correlation extrapolated from triple and quadruple zeta (both by PySCF), and Psi4's DLPNO-CCSD(T) less its local MP2 in triple zeta, with its normal cut-offs, but for a tight one on pairs and looser ones on triples. The bases are jun-cc-pV(n+d)Z for H, B to F and Al to Cl, cc-pwCVnZ for the d block, and aug-cc-pwCVnZ less its highest diffuse shell for the heavier p block, with core potentials from Cu on. The d block's outer cores and the heavier p block's d shells are correlated, and other cores are frozen. On 14 small reactions of ours, the local approximation was 0.014 eV (0.6% of their mean size) from canonical CCSD(T) on average, and at most 0.04 eV (3%), and bound every complex a little too weakly.", "charges_and_bond_orders": "Charges, Wiberg's bond orders (both in intrinsic atomic orbitals) and frontier levels are ωB97M-V's in SMD. Atoms are numbered by their lines in that point's own structure, and angles are in degrees.", "free_energies": "A free energy adds to each method's energy the zero-point and thermal terms of a rigid rotor and harmonic oscillator, with Grimme's free-rotor entropy for soft modes, at 1 mol/L. Each state is the lowest arrangement that was found for it, with no symmetry number or entropy of conformers, so values are for one bond. Changes of conformer and of hydrogen bonds, the moves of protons away from an intermediate's centre or within the reactants' and products' complexes, and a metal's uptake of water are all taken to be fast.", "barriers_and_rates": "The barrier is the largest rise in free energy along the path, from the separate reactants, their complex, or any intermediate that is reached before that rise's top. B3LYP-D4, with estimated thermal terms, judges which minima off the path are so reached. But where such a minimum seemed deep enough to raise the barrier, and its way in lay within about 30 kJ/mol of that top, ωB97M-V at 25 °C settles it for all methods. Every method's barrier is along the path that is lowest by ωB97M-V, which needn't be its own lowest. Rates are Eyring's, with no tunnelling or recrossing. The continuum is that of pure water at 25 °C at every temperature, which is a rough stand-in for a hot or concentrated bath, and its own entropy is counted in the energy. Bringing molecules together costs a gas's entropy here, so a barrier from the separate reactants probably grows too fast with temperature, by roughly 15 kJ/mol in 100 K, and these rates give no reliable activation energy."}, "known_errors": "These calculations missed their check against measurements, in every method. On 31 measured rates of molecules in water, ωB97M-V's barriers are 13 kJ/mol (17%) off on average, which is over a hundredfold in rate. It orders 49 of 53 clearly different pairs of molecules' rates rightly, but its differences are about as far off as the measured ones are large. Against 19 etch rates of Si, Ge and their compounds, each taken as one site's barrier, it's 27 kJ/mol (30%) off, and orders only 16 of 21 clear pairs rightly, so it doesn't predict selectivities. Its 22 activation energies are 30 kJ/mol (51%) too low on average. No molecule tested an oxidation, fluoride's attack on Si, or any bond of Si or Ge but Si–O, and nothing tested HfO₂, ZrO₂, a low-k film or any III–V compound but AlN. For metals, ωB97M-V's barriers are 15 kJ/mol (29%) too low on average for eight exchanges on dissolved Al and Ga. Against nine etch rates of metals' oxides they are 44 (54%) too low, and order only 8 of 14 clear pairs rightly. In our own tests, three new searches in place of the one, with an earlier and less thorough way of following them up, moved 102 barriers by 4 kJ/mol (6%) on average, 13 of them by over 10, and by at most 26. Converging and vibrating the structures again in a triple-zeta basis on every atom moved 21 smaller cases' barriers by 1.2 kJ/mol (1.4%) on average, and by at most 4. The forces leave out the grid's response. Adding it, on a finer grid, moved 34 structures' free energies by 0.3 kJ/mol on average (0.4% of a typical barrier), and by at most 3.", "separate_reactants": {"about": "The zero of every level is the cluster alone at 1 mol/L, and the etchant together with its waters at 1 mol/L, each in the continuum. The cluster's form has OH(Ga) and OH(Ga)(Zn) in place of the named form's O(Ga)(Zn) and OH₂(Ga), since none was found that is clearly lower by ωB97M-V. Its metal has taken up no more water there, so the other levels include any that it then binds.", "cluster": {"centre": "Zn2", "centre's_charge": 1.56, "centre's_neighbours": [{"atoms": "Zn2–O5", "group": "OH(Ga), which leaves", "length_ang": 2.011, "bond_order": 0.14, "charge": -0.97, "hydrogen_bonds_accepted": 0}, {"atoms": "Zn2–O1", "group": "OH", "length_ang": 1.886, "bond_order": 0.29, "charge": -1.19, "hydrogen_bonds_accepted": 0, "angle_from_the_leaving_atom": 126}, {"atoms": "Zn2–O3", "group": "OH₂", "length_ang": 2.064, "bond_order": 0.13, "charge": -0.84, "hydrogen_bonds_accepted": 0, "angle_from_the_leaving_atom": 96}, {"atoms": "Zn2–O4", "group": "OH₂", "length_ang": 2.059, "bond_order": 0.12, "charge": -0.85, "hydrogen_bonds_accepted": 0, "angle_from_the_leaving_atom": 97}], "highest_filled_eV": -10.347, "lowest_empty_eV": 0.293}, "etchant_with_its_waters": {"molecules": "HF + 3 H₂O", "highest_filled_eV": -11.694}}, "mechanism": "binding first: the metal takes a new group, beside its waters or in place of one, and the bond breaks afterwards", "lowest_path_found": [{"point": "the reactants' complex", "molecules": "GaZnH₁₄O₉⁺ + F⁻ + H₂O", "free_energy_at_25_C_kJ_per_mol": {"ωB97M-V": -42.5, "PBE0-D3(BJ)": -33.6, "r²SCAN-D4": -46.4, "LC-ωPBE-D3(BJ)": -33.8, "ωB97M-V in C-PCM": -52.1}, "energy_without_thermal_terms_by_ωB97M-V_kJ_per_mol": -108.8, "centre": "Zn6", "centre's_charge": 1.57, "centre's_neighbours": [{"atoms": "Zn6–O5", "group": "OH(Ga), which leaves", "length_ang": 2.075, "bond_order": 0.12, "charge": -0.96, "hydrogen_bonds_accepted": 0}, {"atoms": "Zn6–O7", "group": "OH₂", "length_ang": 2.155, "bond_order": 0.11, "charge": -0.84, "hydrogen_bonds_accepted": 0, "angle_from_the_leaving_atom": 176}, {"atoms": "Zn6–O8", "group": "OH₂", "length_ang": 2.148, "bond_order": 0.11, "charge": -0.83, "hydrogen_bonds_accepted": 0, "angle_from_the_leaving_atom": 89}, {"atoms": "Zn6–O9", "group": "OH₂", "length_ang": 2.157, "bond_order": 0.11, "charge": -0.83, "hydrogen_bonds_accepted": 0, "angle_from_the_leaving_atom": 93}, {"atoms": "Zn6–O11", "group": "OH₂", "length_ang": 2.15, "bond_order": 0.11, "charge": -0.84, "hydrogen_bonds_accepted": 0, "angle_from_the_leaving_atom": 93}, {"atoms": "Zn6–O12", "group": "OH₂", "length_ang": 2.141, "bond_order": 0.11, "charge": -0.83, "hydrogen_bonds_accepted": 0, "angle_from_the_leaving_atom": 91}]}, {"point": "saddle 1", "what": "Between the two ends of its descents, Zn6–F10 forms.", "unstable_mode_per_cm": "102i", "that_mode_mostly_changes": ["Zn6–F10"], "free_energy_at_25_C_kJ_per_mol": {"ωB97M-V": -18.9, "PBE0-D3(BJ)": -12.7, "r²SCAN-D4": -24.8, "LC-ωPBE-D3(BJ)": -11.3, "ωB97M-V in C-PCM": -26.9}, "energy_without_thermal_terms_by_ωB97M-V_kJ_per_mol": -87.7, "centre": "Zn6", "centre's_charge": 1.57, "centre's_neighbours": [{"atoms": "Zn6–O5", "group": "OH(Ga), which leaves", "length_ang": 2.044, "bond_order": 0.15, "charge": -0.97, "hydrogen_bonds_accepted": 0}, {"atoms": "Zn6–O7", "group": "OH₂", "length_ang": 2.11, "bond_order": 0.13, "charge": -0.83, "hydrogen_bonds_accepted": 0, "angle_from_the_leaving_atom": 175}, {"atoms": "Zn6–O8", "group": "OH₂", "length_ang": 2.131, "bond_order": 0.12, "charge": -0.83, "hydrogen_bonds_accepted": 0, "angle_from_the_leaving_atom": 93}, {"atoms": "Zn6–F10", "group": "F", "length_ang": 2.604, "bond_order": 0.04, "charge": -0.7, "hydrogen_bonds_accepted": 3, "angle_from_the_leaving_atom": 89}, {"atoms": "Zn6–O12", "group": "OH₂", "length_ang": 2.085, "bond_order": 0.12, "charge": -0.84, "hydrogen_bonds_accepted": 0, "angle_from_the_leaving_atom": 92}, {"atoms": "Zn6–O13", "group": "OH₂", "length_ang": 2.101, "bond_order": 0.12, "charge": -0.83, "hydrogen_bonds_accepted": 0, "angle_from_the_leaving_atom": 91}]}, {"point": "intermediate 1", "what": "an intermediate with the bond whole, and a new group other than water on the metal", "molecules": "GaZnH₁₂O₈F + 2 H₂O", "free_energy_at_25_C_kJ_per_mol": {"ωB97M-V": -40.2, "PBE0-D3(BJ)": -27.8, "r²SCAN-D4": -42.0, "LC-ωPBE-D3(BJ)": -28.3, "ωB97M-V in C-PCM": -47.9}, "energy_without_thermal_terms_by_ωB97M-V_kJ_per_mol": -104.9, "centre": "Zn6", "centre's_charge": 1.57, "centre's_neighbours": [{"atoms": "Zn6–O5", "group": "OH(Ga), which leaves", "length_ang": 2.114, "bond_order": 0.12, "charge": -0.95, "hydrogen_bonds_accepted": 0}, {"atoms": "Zn6–O7", "group": "OH₂", "length_ang": 2.16, "bond_order": 0.11, "charge": -0.83, "hydrogen_bonds_accepted": 0, "angle_from_the_leaving_atom": 88}, {"atoms": "Zn6–O8", "group": "OH₂", "length_ang": 2.187, "bond_order": 0.1, "charge": -0.82, "hydrogen_bonds_accepted": 0, "angle_from_the_leaving_atom": 94}, {"atoms": "Zn6–O9", "group": "OH₂", "length_ang": 2.156, "bond_order": 0.11, "charge": -0.83, "hydrogen_bonds_accepted": 0, "angle_from_the_leaving_atom": 90}, {"atoms": "Zn6–F10", "group": "F", "length_ang": 1.999, "bond_order": 0.14, "charge": -0.81, "hydrogen_bonds_accepted": 1, "angle_from_the_leaving_atom": 94}, {"atoms": "Zn6–O12", "group": "OH₂", "length_ang": 2.182, "bond_order": 0.1, "charge": -0.82, "hydrogen_bonds_accepted": 0, "angle_from_the_leaving_atom": 176}]}, {"point": "saddle 2", "what": "Between the two ends of its descents, Zn6–O5 breaks.", "unstable_mode_per_cm": "82i", "that_mode_mostly_changes": ["O5–Zn6"], "free_energy_at_25_C_kJ_per_mol": {"ωB97M-V": -12.0, "PBE0-D3(BJ)": -1.3, "r²SCAN-D4": -14.8, "LC-ωPBE-D3(BJ)": 0.1, "ωB97M-V in C-PCM": -17.0}, "energy_without_thermal_terms_by_ωB97M-V_kJ_per_mol": -85.6, "centre": "Zn6", "centre's_charge": 1.57, "centre's_neighbours": [{"atoms": "Zn6–O5", "group": "OH(Ga), which leaves", "length_ang": 2.715, "bond_order": 0, "charge": -0.91, "hydrogen_bonds_accepted": 1}, {"atoms": "Zn6–O7", "group": "OH₂", "length_ang": 2.117, "bond_order": 0.12, "charge": -0.82, "hydrogen_bonds_accepted": 0, "angle_from_the_leaving_atom": 64}, {"atoms": "Zn6–O8", "group": "OH₂", "length_ang": 2.089, "bond_order": 0.13, "charge": -0.84, "hydrogen_bonds_accepted": 0, "angle_from_the_leaving_atom": 79}, {"atoms": "Zn6–O9", "group": "OH₂", "length_ang": 2.095, "bond_order": 0.13, "charge": -0.85, "hydrogen_bonds_accepted": 0, "angle_from_the_leaving_atom": 87}, {"atoms": "Zn6–F10", "group": "F", "length_ang": 1.96, "bond_order": 0.15, "charge": -0.82, "hydrogen_bonds_accepted": 1, "angle_from_the_leaving_atom": 177}, {"atoms": "Zn6–O12", "group": "OH₂", "length_ang": 2.169, "bond_order": 0.1, "charge": -0.8, "hydrogen_bonds_accepted": 0, "angle_from_the_leaving_atom": 88}]}, {"point": "the products' complex", "molecules": "ZnH₁₀O₅F⁺ + GaH₄O₄⁻ + H₂O", "free_energy_at_25_C_kJ_per_mol": {"ωB97M-V": -32.9, "PBE0-D3(BJ)": -22.3, "r²SCAN-D4": -35.6, "LC-ωPBE-D3(BJ)": -22.9, "ωB97M-V in C-PCM": -40.6}, "energy_without_thermal_terms_by_ωB97M-V_kJ_per_mol": -89.1, "centre": "Zn6", "centre's_charge": 1.57, "centre's_neighbours": [{"atoms": "Zn6–O5", "group": "OH(Ga), which leaves", "length_ang": 4.071, "bond_order": 0, "charge": -0.89, "hydrogen_bonds_accepted": 1}, {"atoms": "Zn6–O7", "group": "OH₂", "length_ang": 2.117, "bond_order": 0.12, "charge": -0.84, "hydrogen_bonds_accepted": 0}, {"atoms": "Zn6–O8", "group": "OH₂", "length_ang": 2.108, "bond_order": 0.12, "charge": -0.84, "hydrogen_bonds_accepted": 0}, {"atoms": "Zn6–O9", "group": "OH₂", "length_ang": 2.119, "bond_order": 0.12, "charge": -0.84, "hydrogen_bonds_accepted": 0}, {"atoms": "Zn6–F10", "group": "F", "length_ang": 2.003, "bond_order": 0.14, "charge": -0.81, "hydrogen_bonds_accepted": 1}, {"atoms": "Zn6–O12", "group": "OH₂", "length_ang": 2.187, "bond_order": 0.1, "charge": -0.82, "hydrogen_bonds_accepted": 0}, {"atoms": "Zn6–O13", "group": "OH₂", "length_ang": 2.222, "bond_order": 0.09, "charge": -0.8, "hydrogen_bonds_accepted": 0}]}], "barrier": {"at_25_C_kJ_per_mol": {"ωB97M-V": 30.6, "PBE0-D3(BJ)": 32.3, "r²SCAN-D4": 31.6, "LC-ωPBE-D3(BJ)": 33.9, "ωB97M-V in C-PCM": 35.1}, "range_over_the_methods_kJ_per_mol": 4.5, "that_range_as_percent_of_ωB97M-V's_barrier": 15, "by_ωB97M-V_it_runs": "from the reactants' complex to saddle 2", "its_parts_by_ωB97M-V_kJ_per_mol": {"energy_in_a_vacuum": 44.0, "the_continuum": -20.7, "zero_point_energy": 4.0, "thermal_enthalpy": -2.7, "minus_T_times_entropy": 6.0}, "the_same_rise_by_the_structures'_B3LYP-D4_kJ_per_mol": 30.1}, "rates": [{"celsius": 25, "barrier_by_ωB97M-V_kJ_per_mol": 30.6, "log10_of_the_rate_per_second_with_1_mol_per_L_of_etchant": {"ωB97M-V": 7.4, "PBE0-D3(BJ)": 7.1, "r²SCAN-D4": 7.3, "LC-ωPBE-D3(BJ)": 6.9, "ωB97M-V in C-PCM": 6.6}}, {"celsius": 80, "barrier_by_ωB97M-V_kJ_per_mol": 31.4, "log10_of_the_rate_per_second_with_1_mol_per_L_of_etchant": {"ωB97M-V": 8.2, "PBE0-D3(BJ)": 8.0, "r²SCAN-D4": 8.1, "LC-ωPBE-D3(BJ)": 7.7, "ωB97M-V in C-PCM": 7.5}}], "net_reaction": {"about": "That bond's reaction with the neutral reagent, between separate molecules in the continuum with no explicit water, each at 1 mol/L but for water, which is pure. The form of [OH][Zn](<-[OH2])(<-[OH2])[O][Ga]([OH])([OH])<-[OH2] that is used has OH(Ga) and OH(Ga)(Zn) in place of the named form's O(Ga)(Zn) and OH₂(Ga), since none was found that is clearly lower by ωB97M-V. Against eight measured equilibria, ωB97M-V's net reactions are 28 kJ/mol (109%) too favourable for the four in which HF replaces a borate's OH, and 6 (47%) off on average for the rest. Against the NBS tables (Wagman et al., J. Phys. Chem. Ref. Data 11, Suppl. 2, 1982), ωB97M-V in SMD hydrates a lone HF 14 kJ/mol (43%) too weakly, and a water 4 kJ/mol (16%) too strongly, which by itself makes the side with HF too high.", "smiles": "F + [OH][Zn](<-[OH2])(<-[OH2])[O][Ga]([OH])([OH])<-[OH2] >> [OH][Ga]([OH])([OH])<-[OH2] + [OH][Zn](<-[OH2])(<-[OH2])[F]", "free_energy_at_25_C_kJ_per_mol": {"ωB97M-V": 10.8, "PBE0-D3(BJ)": 18.4, "r²SCAN-D4": 17.7, "LC-ωPBE-D3(BJ)": 12.1, "CCSD(T)": 10.0, "ωB97M-V in C-PCM": 30.3}, "energy_without_thermal_terms_by_ωB97M-V_kJ_per_mol": 43.4}, "starts_in_the_search": 11515, "series": ["Zn(OH)(H₂O)₂ bound to a metal through O, in which what changes is the group that leaves", "Zn(OH)(H₂O)₂–OGa(OH)₂(H₂O) with each etchant"], "structures_ang": {"the separate cluster": ["O -1.766 -0.683 -3.042", "Zn -0.853 -0.131 -1.487", "O -1.655 1.372 -0.321", "O 0.998 0.694 -1.856", "O -0.300 -1.306 0.049", "Ga 0.773 -0.483 1.394", "O -0.470 0.799 1.933", "O 1.454 -1.656 2.628", "O 2.139 0.405 0.481", "H -2.630 -1.054 -2.815", "H -1.282 1.260 0.613", "H -2.621 1.342 -0.241", "H 1.544 0.648 -1.005", "H 0.982 1.625 -2.127", "H -0.065 1.530 2.424", "H 0.753 -2.093 3.135", "H 0.032 -2.173 -0.229", "H 2.968 -0.097 0.465"], "the reactants' complex": ["O -1.279 -1.340 -4.325", "Ga -0.233 -1.265 -2.811", "O -0.153 -2.929 -1.972", "O 1.511 -0.628 -3.019", "O -0.897 -0.124 -1.458", "Zn 0.051 0.032 0.381", "O 1.043 0.049 2.294", "O -0.023 -2.109 0.539", "O 2.016 0.011 -0.508", "F -0.894 0.923 3.722", "O -1.810 0.207 1.442", "O 0.059 2.169 0.253", "O -0.487 3.244 2.648", "H -1.239 -0.514 -4.829", "H -0.921 -3.484 -2.170", "H 0.376 0.391 2.963", "H 2.087 -1.250 -3.489", "H 1.784 0.674 2.315", "H 0.762 -2.475 0.973", "H -0.063 -2.534 -0.370", "H 2.591 -0.651 -0.095", "H 1.950 -0.250 -1.475", "H -1.156 0.750 -1.785", "H -1.591 0.458 2.390", "H -2.272 -0.644 1.490", "H -0.141 2.621 1.122", "H 0.924 2.507 -0.027", "H -0.692 2.400 3.141", "H -1.307 3.760 2.661"], "saddle 1": ["O -1.758 -3.479 -1.825", "Ga -0.441 -2.249 -1.439", "O 0.812 -2.823 -0.169", "O 0.345 -1.594 -3.002", "O -1.071 -0.638 -0.701", "Zn 0.274 0.838 -0.263", "O 1.656 2.306 0.361", "O -1.203 2.369 -0.405", "O -2.473 -0.785 1.657", "F -1.062 1.366 1.909", "O 1.014 2.475 2.945", "O 1.084 0.778 -2.183", "O 1.429 -0.498 0.875", "H -1.985 -4.005 -1.044", "H 1.497 -3.399 -0.541", "H 1.546 2.450 1.344", "H 1.009 -2.191 -3.376", "H 1.500 3.170 -0.050", "H -1.437 2.201 0.549", "H -1.972 2.082 -0.922", "H -1.990 0.064 1.858", "H -3.411 -0.544 1.615", "H -1.668 -0.779 0.072", "H 1.496 1.839 3.496", "H 0.172 2.010 2.673", "H 0.900 -0.124 -2.598", "H 2.045 0.901 -2.206", "H 1.314 -1.435 0.523", "H 2.378 -0.305 0.848"], "intermediate 1": ["O -2.495 -0.426 -1.210", "Ga -2.494 0.673 0.312", "O -1.992 2.393 -0.198", "O -4.038 0.691 1.311", "O -0.947 0.025 1.172", "Zn 0.931 0.106 0.204", "O 0.658 2.240 0.013", "O 0.077 -0.004 -1.806", "O 0.997 -2.048 0.141", "F 1.960 0.198 1.915", "O 4.432 0.352 1.245", "O 2.798 0.203 -0.921", "O -1.491 -2.849 -0.523", "H -3.239 -0.289 -1.816", "H -2.424 3.081 0.327", "H 0.948 2.687 0.823", "H -4.363 -0.206 1.483", "H -0.327 2.417 -0.052", "H -0.898 -0.198 -1.760", "H 0.467 -0.743 -2.297", "H 1.208 -2.426 1.009", "H 0.096 -2.403 -0.097", "H -1.074 -0.869 1.524", "H 4.780 1.232 1.453", "H 3.514 0.326 1.643", "H 3.542 0.322 -0.278", "H 2.828 0.977 -1.505", "H -1.934 -2.015 -0.829", "H -1.520 -3.451 -1.282"], "saddle 2": ["O 1.368 -1.080 -1.427", "Ga 1.816 0.747 -1.468", "O 0.457 1.690 -2.334", "O 3.521 0.884 -2.159", "O 1.552 1.437 0.253", "Zn -0.840 0.512 1.142", "O -0.615 2.616 1.080", "O 0.227 -1.274 0.959", "O -1.510 0.678 -0.836", "F -2.531 -0.248 1.779", "O -2.183 -2.614 0.697", "O -0.070 0.703 3.162", "O -1.277 -1.835 -1.912", "H 2.114 -1.662 -1.637", "H 0.365 1.445 -3.266", "H -0.580 3.041 1.952", "H 3.800 1.808 -2.239", "H 0.329 2.515 0.780", "H -0.453 -1.982 0.898", "H 0.718 -1.294 0.088", "H -0.863 1.153 -1.432", "H -1.571 -0.223 -1.241", "H 2.201 1.128 0.901", "H -2.476 -1.783 1.159", "H 0.790 1.151 3.204", "H 0.078 -0.164 3.573", "H -2.502 -3.355 1.232", "H -1.557 -2.301 -1.099", "H -0.307 -1.691 -1.808"], "the products' complex": ["O 2.865 -0.961 0.135", "Ga 3.104 0.857 0.492", "O 4.891 1.159 0.869", "O 1.949 1.458 1.839", "O 2.463 1.649 -1.074", "Zn -1.049 -0.258 -0.296", "O 0.361 -1.559 0.599", "O -0.537 1.270 1.064", "O 0.196 0.568 -1.799", "F -1.673 -1.670 -1.571", "O -3.942 -2.406 -0.615", "O -2.534 -0.915 1.169", "O -2.627 1.141 -0.997", "H 3.460 -1.518 0.660", "H 5.019 2.017 1.302", "H 0.209 -2.468 0.299", "H 2.120 1.034 2.693", "H 1.334 -1.365 0.411", "H 0.423 1.327 1.377", "H -0.753 2.149 0.719", "H 0.423 -0.090 -2.472", "H 1.069 0.992 -1.518", "H 2.376 2.611 -0.996", "H -3.953 -3.360 -0.449", "H -3.081 -2.224 -1.092", "H -3.201 -1.469 0.690", "H -3.029 -0.175 1.553", "H -2.407 1.515 -1.865", "H -3.477 0.691 -1.128"]}, "run_times": ["search by a learned potential (OrbMol-v2) plus a model of solvation (29 atoms): 826 s on 32 vCPUs (AMD EPYC).", "convergence of saddles, with the descents to their ends, by B3LYP-D4 in C-PCM water, in PySCF, 5 runs (29 atoms): 380 to 1,045 s each on 16 vCPUs (AMD EPYC, Intel Xeon).", "relaxation of the lowest candidates by B3LYP-D4 in C-PCM water, in PySCF, 6 runs (29 atoms): 255 to 543 s each on 16 vCPUs (AMD EPYC, Intel Xeon).", "search by a learned potential (OrbMol-v2) plus a model of solvation, 7 runs (11 to 29 atoms): 89 to 1,445 s each on 16 vCPUs (AMD EPYC, Intel Xeon).", "vibrations by B3LYP-D4 in C-PCM water, in PySCF, 9 runs (29 atoms): 733 to 1,299 s each on 32 vCPUs (AMD EPYC, Intel Xeon).", "def2-TZVPD single points in PySCF, in four functionals in SMD water, and in ωB97M-V also in C-PCM and a vacuum, 11 runs (29 atoms): 689 to 952 s each on 8 vCPUs (AMD EPYC).", "relaxation of the lowest candidates by B3LYP-D4 in C-PCM water, in PySCF (18 atoms): 276 s on 8 vCPUs (AMD EPYC).", "vibrations by B3LYP-D4 in C-PCM water, in PySCF (18 atoms): 367 s on 16 vCPUs (AMD EPYC).", "relaxation of the lowest candidates by B3LYP-D4 in C-PCM water, in PySCF, 8 runs (2 to 11 atoms): 12 to 272 s each on 4 vCPUs (AMD EPYC, Intel Xeon).", "vibrations by B3LYP-D4 in C-PCM water, in PySCF, 5 runs (2 to 11 atoms): 7 to 166 s each on 4 vCPUs (AMD EPYC, Intel Xeon).", "def2-TZVPD single points in PySCF, in four functionals in SMD water, and in ωB97M-V also in C-PCM and a vacuum, 6 runs (2 to 18 atoms): 11 to 334 s each on 4 vCPUs (AMD EPYC, Intel Xeon).", "search by a learned potential (OrbMol-v2) plus a model of solvation, 3 runs (2 to 10 atoms): 11 to 288 s each on 4 vCPUs (AMD EPYC)."]}